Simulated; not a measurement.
{"material": "amorphous Ge₃₆As₂₁Te₂₇S₁₆", "family": "selector and phase-change alloys", "design": {"base": "Ge", "second": "Te", "second_percent": 27, "third": "S", "third_percent": 16, "fourth": "As", "fourth_percent": 21}, "nominal_atomic_percent": {"As": 21.0, "Ge": 36.0, "S": 16.0, "Te": 27.0}, "method": "One cell of this glass, which learned potentials quenched from the melt and DFT then relaxed. One cell's values scatter about the glass's. The melts were cooled under a load, which was chosen to bring six trial glasses near their measured densities. So fast a quench leaves more disorder than a real glass has, and the composition may really crystallise or unmix. VASP then calculated the cells in r²SCAN+rVV10 at one k-point, without spin. A cell counts as relaxed if no force is over 0.15 eV/Å. A learned potential proposes how the ions follow a strain or a field, and directions in which it slides are pinned. That can leave one cell's modulus a fifth too high. The moduli are Voigt's averages, an upper bound. Neighbours are counted within 0.4 Å of the sum of their covalent radii but not across four-membered rings, and their means are over the atoms. The mean bond length averages each kind of bond's median. The formation energy is from the elements' crystals and molecules, whose runs had their own cutoff and k-meshes, with no correction. The electrons' responses are plain r²SCAN's. The spectrum is of independent electrons on a finer mesh, with the empty bands raised by HSE06's shift. Tauc's line is fitted where α is 100,000 to 400,000 per cm. The index is at 1550 nm, from that spectrum alone. The index leaves out the defects' absorption, below the Tauc gap or under 0.25 eV in r²SCAN. A nearly gapless cell's index can be a fifth from the others'.", "check_against_measurements": {"summary": "Against measurements on chalcogenide films and glasses, this method's mean error, and its root-mean-square error in a change, were: density 3% low and 4% (32 cases, and 1 with no value); Young's modulus 14% low and 20% (32 cases); index 7% high and 11% (18 cases); dielectric constant κ 4% high and 24% (8 cases, and 2 with no value); Tauc gap 22% low and 29% (27 cases). Over amorphous materials of all sorts, they were 1% high and 2% for 50 bond lengths, and 1% high and 13% for 53 coordination numbers. Between like materials the Tauc gap did no better than predicting no change. There were too few cases to judge dielectric constant κ. No formation energy or thermal conductivity was compared.", "properties": {"density": {"bar": "met", "least_change_taken_as_resolved": "10%"}, "Young's modulus": {"bar": "missed, with an error in a change of 20%, against a bar of 13% and 44% for predicting no change", "least_change_taken_as_resolved": "22%"}, "refractive index": {"bar": "missed, with an error in a change of 11%, against a bar of 3.5% and 22% for predicting no change", "least_change_taken_as_resolved": "13%"}, "mean bond length": {"bar": "missed, with an error in a change of 2.7% among films, against a bar of 2% and 22% for predicting no change", "least_change_taken_as_resolved": "4%"}, "mean coordination number": {"bar": "missed, with an error in a change of 13% (15% among films), against a bar of 10% and 69% for predicting no change", "least_change_taken_as_resolved": "17%"}}, "failed": {"Tauc gap, between like materials": "an error in a change of 29%, against a bar of 9% and 24% for predicting no change"}}, "atoms_in_the_cell": {"As": 22, "Ge": 37, "S": 16, "Te": 28}, "density_g_per_cm3": 4.795, "youngs_modulus_gpa": 28.336, "mean_coordination": 2.913, "mean_bond_length_angstrom": 2.51, "formation_energy_ev_per_atom": -0.001, "refractive_index": 3.834, "tauc_gap_ev": 0.741, "bulk_modulus_gpa": 21.823, "shear_modulus_gpa": 11.038, "hse06_gap_between_levels_at_gamma_ev": 0.563, "failures": ["It gave no response to a field. Its gap in r²SCAN is under 0.25 eV, which is too narrow for a finite field."], "structure_from_the_learned_potential": {"cubic_cell_side_angstrom": 14.267, "positions_angstrom": {"As": [[2.408, 13.204, 12.239], [2.424, 2.954, 12.023], [7.948, 11.053, 13.022], [2.197, 9.632, 5.807], [13.328, 7.668, 6.465], [7.2, 5.254, 12.521], [3.08, 1.646, 9.995], [0.17, 5.876, 7.701], [3.259, 4.827, 6.253], [9.186, 4.706, 11.282], [5.351, 12.387, 14.152], [9.009, 2.268, 11.706], [4.543, 4.388, 11.864], [6.388, 8.344, 0.946], [10.927, 9.492, 1.294], [2.798, 13.343, 4.3], [5.263, 4.36, 4.872], [10.41, 7.76, 13.858], [3.926, 2.891, 3.384], [5.201, 2.998, 9.874], [11.099, 8.056, 7.468], [6.94, 7.929, 3.335]], "Ge": [[12.587, 13.98, 6.071], [0.219, 3.642, 13.354], [0.058, 9.94, 7.006], [8.812, 11.839, 10.862], [5.179, 6.198, 3.157], [9.537, 0.74, 0.895], [9.112, 6.803, 3.132], [8.143, 8.639, 13.469], [6.358, 11.571, 9.026], [0.131, 7.231, 10.03], [11.486, 3.441, 4.0], [4.462, 4.918, 8.477], [10.379, 5.708, 7.355], [2.874, 12.008, 0.104], [9.529, 11.438, 0.559], [0.552, 7.012, 0.279], [4.614, 0.733, 4.433], [3.207, 1.033, 13.35], [5.649, 3.228, 1.683], [12.485, 4.414, 7.557], [7.871, 1.929, 4.299], [8.59, 4.898, 8.852], [0.305, 0.511, 0.924], [3.195, 9.275, 2.25], [10.755, 8.563, 3.748], [13.025, 10.778, 9.106], [0.991, 4.392, 2.607], [13.309, 8.252, 3.919], [3.307, 11.828, 6.268], [6.125, 10.705, 1.428], [2.734, 10.568, 9.455], [10.36, 1.889, 9.731], [2.781, 2.439, 6.7], [6.942, 13.909, 1.151], [11.078, 13.875, 9.196], [0.656, 11.501, 1.256], [10.807, 10.872, 6.989]], "S": [[1.298, 10.21, 2.996], [5.226, 5.318, 1.062], [13.924, 13.191, 2.356], [3.143, 7.251, 3.23], [6.56, 14.233, 3.543], [7.798, 3.145, 2.265], [8.052, 11.715, 2.266], [2.551, 12.49, 8.282], [12.572, 2.776, 5.988], [10.86, 13.152, 0.378], [8.307, 10.391, 9.21], [2.515, 0.88, 1.228], [1.8, 4.806, 0.421], [10.964, 12.372, 10.884], [4.739, 10.626, 3.212], [1.643, 2.693, 8.613]], "Te": [[9.213, 4.961, 5.079], [7.071, 7.563, 11.403], [13.402, 5.974, 12.418], [7.233, 13.797, 10.164], [5.749, 1.764, 13.77], [12.506, 3.323, 9.909], [6.601, 6.347, 7.978], [13.163, 9.965, 14.197], [3.108, 9.358, 13.908], [0.691, 10.431, 11.042], [9.086, 9.988, 5.126], [3.086, 8.466, 7.935], [1.194, 0.938, 5.17], [11.751, 8.097, 9.962], [3.204, 6.193, 10.406], [10.299, 0.926, 3.557], [9.505, 5.614, 0.848], [13.048, 6.101, 2.275], [13.587, 13.661, 8.629], [13.306, 2.626, 1.732], [8.716, 2.506, 7.825], [12.884, 11.271, 5.215], [5.894, 11.35, 6.491], [5.047, 1.17, 6.991], [10.964, 2.377, 13.449], [4.827, 10.631, 10.923], [9.882, 13.472, 6.911], [14.232, 14.058, 12.698]]}}, "structure_relaxed_by_dft": {"cubic_cell_side_angstrom": 14.288, "positions_angstrom": {"As": [[2.387, 13.289, 12.209], [2.262, 3.008, 12.012], [8.01, 11.096, 13.05], [2.28, 9.693, 5.817], [13.478, 7.65, 6.432], [7.028, 5.21, 12.39], [2.951, 1.717, 10.032], [0.196, 5.794, 7.693], [3.256, 4.878, 6.249], [9.168, 4.836, 11.333], [5.323, 12.403, 14.273], [9.032, 2.363, 11.784], [4.484, 4.465, 11.909], [6.429, 8.368, 0.962], [10.973, 9.391, 1.247], [2.802, 13.402, 4.353], [5.293, 4.318, 4.889], [10.366, 7.723, 13.81], [3.958, 2.818, 3.397], [5.158, 3.098, 9.94], [11.219, 8.085, 7.313], [6.95, 7.933, 3.374]], "Ge": [[12.683, 13.977, 6.032], [0.068, 3.701, 13.329], [0.13, 9.96, 7.031], [8.853, 11.869, 10.882], [5.196, 6.172, 3.191], [9.584, 0.56, 0.722], [9.1, 6.763, 3.136], [8.115, 8.651, 13.455], [6.376, 11.676, 9.04], [0.108, 7.28, 9.974], [11.39, 3.443, 3.87], [4.479, 4.995, 8.483], [10.416, 5.766, 7.285], [2.898, 11.995, 0.002], [9.612, 11.395, 0.566], [0.67, 6.961, 0.432], [4.657, 0.718, 4.54], [3.095, 1.129, 13.342], [5.629, 3.174, 1.633], [12.469, 4.409, 7.486], [7.889, 1.864, 4.303], [8.625, 5.014, 8.869], [0.314, 0.453, 0.946], [3.228, 9.253, 2.305], [10.792, 8.489, 3.728], [13.035, 10.824, 9.132], [1.034, 4.235, 2.655], [13.38, 8.24, 3.891], [3.309, 11.897, 6.31], [6.159, 10.73, 1.486], [2.723, 10.626, 9.499], [10.306, 1.95, 9.759], [2.735, 2.497, 6.738], [6.896, 14.06, 1.322], [11.062, 13.966, 9.172], [0.724, 11.492, 1.277], [10.824, 10.898, 6.942]], "S": [[1.356, 10.238, 3.058], [5.233, 5.3, 1.105], [14.02, 13.169, 2.415], [3.145, 7.215, 3.274], [6.58, 14.103, 3.842], [7.776, 2.932, 2.174], [8.085, 11.791, 2.236], [2.608, 12.567, 8.338], [12.564, 2.842, 5.848], [11.069, 13.014, 0.51], [8.292, 10.453, 9.221], [2.515, 0.85, 1.219], [1.755, 4.703, 0.439], [11.001, 12.429, 10.849], [4.796, 10.568, 3.293], [1.555, 2.771, 8.626]], "Te": [[9.195, 4.902, 5.046], [6.903, 7.598, 11.432], [13.505, 6.207, 12.484], [7.324, 13.881, 10.2], [5.653, 1.782, 13.671], [12.481, 3.339, 9.866], [6.611, 6.422, 7.897], [13.268, 9.822, 14.255], [3.106, 9.302, 13.981], [0.683, 10.406, 11.071], [9.156, 10.007, 5.048], [3.198, 8.572, 7.962], [1.166, 0.982, 5.146], [11.691, 7.999, 9.874], [3.197, 6.269, 10.391], [10.283, 0.852, 3.416], [9.567, 5.595, 0.843], [13.132, 5.981, 2.432], [13.599, 13.712, 8.648], [13.314, 2.515, 1.774], [8.606, 2.589, 7.894], [12.942, 11.282, 5.21], [5.911, 11.447, 6.517], [5.012, 1.248, 7.077], [11.034, 2.306, 13.487], [4.848, 10.796, 10.954], [9.936, 13.524, 6.856], [14.201, 13.994, 12.757]]}}, "run_times": ["melt and quench on a learned NEP in LAMMPS, and an anneal on PET-MAD-S 1.6, 6 runs (97 to 103 atoms): 1,090 to 1,198 s each on 4 vCPUs (AMD EPYC).", "r²SCAN+rVV10 relaxation in VASP, 6 runs (97 to 103 atoms): 465 to 2,453 s each on 16 vCPUs (AMD EPYC, Intel Xeon).", "r²SCAN response to a field in VASP, 3 runs (97 to 103 atoms): 1,507 to 3,159 s each on 16 vCPUs (AMD EPYC, Intel Xeon).", "r²SCAN+rVV10 force constants in VASP, 3 runs (97 to 103 atoms): 477 to 722 s each on 16 vCPUs (AMD EPYC, Intel Xeon).", "r²SCAN+rVV10 elastic constants in VASP, 6 runs (97 to 103 atoms): 840 to 1,421 s each on 16 vCPUs (AMD EPYC, Intel Xeon).", "HSE06 levels in VASP, 4 runs (97 to 103 atoms): 114 to 366 s each on 16 vCPUs (AMD EPYC, Intel Xeon).", "r²SCAN optical spectrum in VASP, 4 runs (97 to 103 atoms): 500 to 706 s each on 16 vCPUs (AMD EPYC, Intel Xeon).", "r²SCAN response to a field in VASP, with no result: 121 s on 16 vCPUs (AMD EPYC)."]}